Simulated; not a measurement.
{"formula": "Li3ZnGa", "space_group": "P2_1/m", "property": "electric field gradients and quadrupole couplings", "method": {"name": "r²SCAN", "program": "dft", "known_error": "In our tests on 74 crystals, 83 quadrupole couplings of various elements lay typically 10% from the measured ones, and within 25% four times in five, though small ones can be far off."}, "notes": ["The gradients are for atoms at rest. Vzz is the tensor's principal value of largest size. A coupling is the size of eQVzz/h, for the isotope's tabulated quadrupole moment Q (Stone, IAEA, INDC(NDS)-0833, 2021). A site's number counts its element's sites in the structure's order."], "caution": "Some of these results are doubtful; see the notes after them.", "values": {"sites": {"Li1": {"Vzz_1e21_V_per_m2": 0.05, "asymmetry": 0.9, "isotope": "7Li", "quadrupole_coupling_size_MHz": 0.044, "highest_NQR_line_MHz": 0.025}, "Li2": {"Vzz_1e21_V_per_m2": -0.1, "asymmetry": 0.06, "isotope": "7Li", "quadrupole_coupling_size_MHz": 0.097, "highest_NQR_line_MHz": 0.049}, "Li3": {"Vzz_1e21_V_per_m2": 0.03}, "Zn": {"Vzz_1e21_V_per_m2": 2.76, "asymmetry": 0.48, "isotope": "67Zn", "quadrupole_coupling_size_MHz": 8.15, "highest_NQR_line_MHz": 2.35}, "Ga": {"Vzz_1e21_V_per_m2": 1.41, "asymmetry": 0.4, "Vzz_axis": "towards a neighbouring Li", "isotope": "69Ga", "quadrupole_coupling_size_MHz": 5.83, "highest_NQR_line_MHz": 2.99}}}, "structure": {"cell": {"a": 5.237, "b": 4.306, "c": 6.786, "beta": 102.9}, "sites": [["Li", "2e", 0.0564, 0.25, 0.347], ["Li", "2e", 0.2531, 0.25, 0.7586], ["Li", "2e", 0.4402, 0.25, 0.1572], ["Zn", "2e", 0.6289, 0.25, 0.559], ["Ga", "2e", 0.8576, 0.25, 0.944]], "relaxed_in": "r²SCAN", "starting_structure": "a calculated one from the Alexandria database"}, "ground_state": {"method": "r²SCAN", "program": "dft", "energy_above_hull_meV_per_atom": 5, "magnetic_order": "none"}, "notes_on_the_results": {"notes": ["By Löwdin's projections, Ga's p orbital along the axis of Vzz holds 1.10 electrons, and the two across it 1.00 each on average. These counts move charge from anions to cations, so they compare only between sites with like neighbours, and to about 0.03 electron. In our tests an imbalance of under 0.2 electron followed the gradient poorly.", "At Li1, Li2, Li3 and Zn, a coarser mesh of k-points may change the gradient by up to a quarter, or by 0.04 × 10²¹ V/m² where it is small.", "At Li3 the asymmetry comes out as 0.02, and 7Li's coupling and highest NQR line as 0.025 and 0.012 MHz. Only Vzz is given as a value, and it shows only that the gradient is near zero, since in a metal so small a one may be mostly the k-mesh's noise.", "Where the asymmetry is near 1, Vzz's sign and axis say little."]}, "run_times": {"this_property": ["r²SCAN single point with electric field gradients, 2 runs (10 atoms): 8 s (1,260 k-points) and 17 s (2,574 k-points) on 16 vCPUs (AMD EPYC).", "r²SCAN single point (10 atoms, 576 k-points): 18 s on 16 vCPUs (Intel Xeon).", "Together these used 11 vCPU-minutes."]}}